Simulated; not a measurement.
{"formula": "MnSiF6·6H2O", "space_group": "P-3", "property": "magnetic ground state among collinear orders", "method": {"name": "r²SCAN+U+rVV10 (U = 1.7 eV on Mn)", "program": "dft", "known_error": "On oxides and halides with a U in our tests, it told rightly whether a magnet has a net moment or is an antiferromagnet in 158 of 184, missed measured ordered moments by 0.3 μB on average, and gave an order to 10 of 11 that really have none. Its competing phases and elements may have used any of our builds. Put on one zero, their energies agreed within 0.13 meV per atom in nine of ten, but about one magnetic run in fifty ended in another state."}, "notes": ["The moments are spins alone, and a site's is that within a sphere whose radius is about 0.4 of its atom's shortest bond.", "A label such as Mn1 counts that element's sites, in the structure's order.", "In our tests on oxides of divalent Mn or Ni, the gap in r²SCAN with a U was mostly too narrow, by up to 1.8 eV."], "caution": "Some of these results are doubtful; see the notes after them.", "values": {"magnetic_order": "ferromagnetic", "kind_of_order_is_decided_in_this_method": false, "net_moment_μB_per_formula_unit": 5.0, "magnetisation_T": 0.23, "site_moments_μB": {"Mn1": 4.31, "Mn2": 4.29}}, "structure": {"cell": {"a": 9.467, "c": 9.732}, "sites": [["Mn", "1a", 0, 0, 0], ["Mn", "2d", "1/3", "2/3", 0.3153], ["H", "6g", 0.0224, 0.1919, 0.7751], ["H", "6g", 0.0166, 0.5201, 0.2104], ["H", "6g", 0.1363, 0.6185, 0.0904], ["H", "6g", 0.1375, 0.3116, 0.8881], ["H", "6g", 0.1988, 0.8442, 0.4372], ["H", "6g", 0.1665, 0.4817, 0.5449], ["Si", "1b", 0, 0, 0.5], ["Si", "2d", "1/3", "2/3", 0.8183], ["O", "6g", 0.0397, 0.2063, 0.8737], ["O", "6g", 0.1274, 0.5643, 0.1771], ["O", "6g", 0.1703, 0.4631, 0.4471], ["F", "6g", 0.0266, 0.8684, 0.3998], ["F", "6g", 0.1741, 0.5381, 0.7175], ["F", "6g", 0.2052, 0.6982, 0.918]], "relaxed_in": "r²SCAN+U+rVV10 (U = 1.7 eV on Mn)", "starting_structure": "a measured one from the Crystallography Open Database"}, "ground_state": {"method": "r²SCAN+U+rVV10", "program": "dft", "energy_above_hull_meV_per_atom": 0}, "notes_on_the_results": {"notes": ["The lowest orders that were compared lie within 1 meV per magnetic atom of each other, so in this method the crystal would order only below about 10 K, if at all, unless other pairs of spins couple more strongly.", "Its volume ends 5% smaller than in the measured structure from which it began. The calculation leaves out thermal and zero-point expansion.", "The magnetic order is undecided, since the lowest states are too close to rank with confidence. One of them has a net moment of 1.7 μB per formula unit, and the values are for another.", "This is the lowest state found from nine collinear starts. With the full k-points, and relaxed only where that promised a gain, the best other state, in which the share of pairs that are opposed is all of Mn1–Mn2 at 6.27 Å and none of Mn2–Mn2 at 6.54 Å, lies within 0.1 meV per Mn of it. The gap depends on the order: in r²SCAN+U+rVV10 and on the same k-points, another state, with a net moment of 1.7 μB per formula unit, has a gap that is 0.05 eV wider."]}}